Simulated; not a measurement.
{"formula": "SrMnTi(PO4)3", "space_group": "Cc", "property": "effective masses", "method": {"name": "r²SCAN+U without spin–orbit coupling or phonons, as the bare bands' conductivity masses, averaged over each edge's carriers at 300 K", "program": "The DFT code and BoltzTraP2 26.3.1", "known_error": "We have no test on magnets, whose masses depend strongly on the functional and the U."}, "notes": ["A carrier's mass is the harmonic mean over directions.", "The distance to the next band is the least at one k-point, among the states within 0.1 eV of the edge.", "A density-of-states mass is that of one band with both spins which would hold as many carriers.", "The moments are held in their order, which a real crystal may have lost at 300 K. Another order, even of nearly the same energy, can halve or double a heavy mass.", "These masses can depend strongly on the U, and with the same U two codes differed by a quarter in one of our tests. Real carriers in such a crystal may hop as small polarons, which are left out.", "Coordinates of k are in the reciprocal axes of the conventional cell.", "The remaining notes are on the crystal's structure and ground state.", "In our tests on oxides, the gap in r²SCAN with a U missed measured ones by 0.5 eV on average, and was about as often too wide as too narrow.", "r²SCAN+U can choose the wrong magnetic order, or give one to a crystal that really has none.", "With a U, an order of the d orbitals can distort a crystal far more than it really does."], "caution": "Some of these results are doubtful; see the notes after them.", "values": {"electron_mass_mₑ": 1.6, "electron_masses_by_direction_mₑ": {"at 5° from the normal to the bc plane": 0.74, "at 5° from c": 3.6, "along b": 5.0}, "electron_density_of_states_mass_mₑ": 1.4, "effective_density_of_conduction_states_at_300_K_per_cm3": 4.4e+19, "conduction_bottom_at": "zone-boundary point k = (1, 0, 0)", "distance_to_the_next_conduction_band_of_its_spin_eV": 0.49, "distance_to_the_conduction_bottom_of_the_other_spin_eV": 0.98, "hole_mass_mₑ": 2.2, "hole_masses_by_direction_mₑ": {"at 8° from the normal to the bc plane": 1.7, "at 8° from c": 2.3, "along b": 3.1}, "hole_density_of_states_mass_mₑ": 1.5, "effective_density_of_valence_states_at_300_K_per_cm3": 4.8e+19, "valence_top_at": "zone-boundary point k = (1, 0, 0)", "distance_to_the_next_valence_band_of_its_spin_eV": 0.42, "distance_to_the_valence_top_of_the_other_spin_eV": 0.87}, "structure": {"cell": {"a": 14.867, "b": 8.398, "c": 9.18, "beta": 124.82}, "sites": [["Sr", "4a", 0, 0.2334, 0], ["Mn", "4a", 0.1446, 0.2468, 0.4444], ["Ti", "4a", 0.3552, 0.252, 0.0457], ["P", "4a", 0.1045, 0.1011, 0.7425], ["P", "4a", 0.2488, 0.4642, 0.2337], ["P", "4a", 0.3941, 0.1044, 0.7477], ["O", "4a", 0.0102, 0.1908, 0.7318], ["O", "4a", 0.0926, 0.1016, 0.5683], ["O", "4a", 0.099, 0.0743, 0.2819], ["O", "4a", 0.1685, 0.4302, 0.576], ["O", "4a", 0.18, 0.3467, 0.2548], ["O", "4a", 0.2099, 0.1791, 0.8981], ["O", "4a", 0.2953, 0.1836, 0.5873], ["O", "4a", 0.3267, 0.4392, 0.9067], ["O", "4a", 0.3279, 0.376, 0.2028], ["O", "4a", 0.391, 0.0781, 0.2242], ["O", "4a", 0.4012, 0.1311, 0.921], ["O", "4a", 0.4947, 0.172, 0.7621]], "relaxed_in": "r²SCAN+U (U = 1.7 eV on Mn and 1.4 eV on Ti)", "starting_structure": "a guess, made by putting other elements into a known structure and scaling its cell"}, "ground_state": {"method": "r²SCAN+U", "program": "dft", "energy_above_hull_meV_per_atom": 21, "magnetic_order": "ferromagnetic"}, "notes_on_the_results": {"notes": ["The gap of these bands, 1.17 eV, is well under HSE06's, 2.77, but HSE06 can overstate the gaps of such compounds, so either may be the nearer.", "The remaining notes are on the crystal's structure and ground state.", "The crystal's relaxation began in space group R3c with 36 atoms in the primitive cell, and didn't keep that symmetry.", "The gap depends on the magnetic order: on the k-points of the final runs in r²SCAN+U, an order with opposed spins at +3.5 meV per Mn has a gap about 0.4 eV wider than the given order's."]}, "run_times": {"this_property": ["r²SCAN+U single point with band energies, 5 runs (36 atoms, 96 k-points, spin-polarised): from 72 s (bands at 37 k-points) to 5.9 min (bands at 320 k-points) on 16 vCPUs, summing to 21 min.", "BoltzTraP2, band interpolation and Boltzmann transport (36 atoms, 4 bands, 531 irreducible k-points): 4 s on 4 vCPUs (AMD EPYC).", "Together these used 5.7 vCPU-hours."]}}